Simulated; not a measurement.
{"subject": "Si with B on 0.463% of the Si sites (2.3×10²⁰ cm⁻³)", "series": ["Dopants on 0.463% of the Si sites of Si (2.3×10²⁰ cm⁻³)", "B in Si"], "host": {"name": "Si", "space_group": "Fd-3m", "conventional_vectors_ang": {"a": [5.444, 0.0, 0.0], "b": [0.0, 5.444, 0.0], "c": [0.0, 0.0, 5.444]}, "about": "Its lattice was relaxed beforehand in our DFT code, with r²SCAN.", "conduction_edge_at": "0.83 of the way from Γ to X", "valence_edge_at": "Γ"}, "cell": {"about": "One neutral dopant in a periodic cell with the undoped lattice, so the dopants form an ordered array, all of them substitutional, with no pairs, clusters or compensating defects. It doesn't show whether so much can be dissolved, or how much of it would be active in a real sample. In particular, one neutral dopant can't form a negative DX centre by taking another's electron.", "formula": "Si215B", "nearest_dopants_apart_ang": 16.3, "vectors_ang": [[16.333, 0.0, 0.0], [0.0, 16.333, 0.0], [0.0, 0.0, 16.333]]}, "structure": {"method": "r²SCAN in VASP 6.6.1 (our patched build), on a k-mesh of 3×3×3, through Γ, with our own optimiser. PBEsol first relaxed 6 starts with no symmetry in a cell of 64 atoms: the dopant on its site, with its neighbours moved out or in, with a bond broken in either of two ways, and shaken. r²SCAN then relaxed the lowest few there, each with the symmetry that it nearly had, and the best once more with no symmetry and a bond stretched. The lowest, and up to three others that might be lower at this concentration, were then relaxed in this cell. A form with less symmetry is taken only if it's lower by about 0.03 eV. In r²SCAN, a dopant whose valence differs from the replaced atom's began with a moment, and unless one is given lost it, or was lower without it. A hybrid's own relaxation, which wasn't run, might trap a carrier that this leaves free.", "site": "Si site, beside 4 Si", "point_group": "-43m", "keeps_the_site's_symmetry": true, "dopant's_move_ang": 0.0, "bonds_ang": ["Si 2.085", "Si 2.085", "Si 2.085", "Si 2.085"], "the_replaced_atom's_bonds_ang": ["Si 2.357", "Si 2.357", "Si 2.357", "Si 2.357"], "atoms_near_the_dopant_ang": ["B 0.000 0.000 0.000", "Si -1.204 -1.204 -1.204", "Si -1.204 1.204 1.204", "Si 1.204 -1.204 1.204", "Si 1.204 1.204 -1.204", "Si -0.015 2.667 2.667", "Si 0.015 2.667 -2.667", "Si 0.015 -2.667 2.667", "Si -0.015 -2.667 -2.667", "Si 2.667 -0.015 2.667", "Si 2.667 0.015 -2.667", "Si 2.667 2.667 -0.015", "Si 2.667 -2.667 0.015", "Si -2.667 0.015 2.667", "Si -2.667 -0.015 -2.667", "Si -2.667 2.667 0.015", "Si -2.667 -2.667 -0.015"]}, "lattice_strain": {"method": "r²SCAN in VASP 6.6.1 (our patched build): the doped cell's stress, less the undoped cell's and corrected for the plane waves' cutoff and the forces left on its atoms, over the host's stiffness. This is the strain that would free the cell, to first order, averaged over the dopant's orientations. It includes the free carriers' own effect. The bands below are at the undoped lattice, and the gap's further change is the undoped host's under this strain, in r²SCAN.", "known_error": "Against measured lattices, for 17 dopants in Si, Ge, diamond, GaAs, GaSb and two oxides, the median error in the strain over the dopants' density was 0.25 Å³, or 9%, with every sign right, which passed our check. In those oxides, Nb's in SrTiO₃ was 1% too large, and Sn's in In₂O₃ 37% too small. It has no layered host.", "mean_linear_strain_percent": -0.139, "linear_strain_over_the_dopants'_density_ang3": -6.04, "gap's_further_change_eV": -0.007}, "bands": {"method": "Each method is a self-consistent run in VASP 6.6.1 (our patched build) on the structure above, with a Gaussian smearing of 0.08 eV and no spin–orbit coupling. Our own script unfolds its orbitals by projecting them on the host's Bloch states. A doped cell's band edge is where most of the weight of the host's edge state has gone, so the dopant's own states may lie in the gap beyond it. Where the dopant splits degenerate states, an edge or valley is the mean of those that fold onto one k-point of the cell. Changes are from the same cell with no dopant, and an edge's own shift is against the mean potential at the cores of the host's atoms beyond the dopant's neighbours. A share on an atom is that of the weight within all the atoms' spheres. Carriers count as free where over half of their orbital (or 35%, if that gives a whole number of them) lies on the host's few states nearest the edge, or nearly all on its nearest dozen, and the edge itself holds some. Two filled orbitals that share one such state evenly count as one. The plane waves reach 330 eV, with the PAW files B_GW and Si_GW. The undoped host's Fermi surface for that many carriers comes from fine k-meshes of its primitive cell, in the same method, at 0 K, and gives the rigid bands' values. The unfolded band's shift and slope at 4 pairs of k-points then give the values with the dopant, and those with the same carriers in a uniform background in its place. Those points lie away from the array's Bragg planes, on HSE06's surface for the nearest of 0.5, 1, 2 or 3 carriers in the cell. An ordered array also slows an orbital just by mixing in the host's states that it folds nearby, as a random alloy wouldn't. So the slope is divided by that which the same mixture of up to 14 of the nearest would have in the rigid bands. The Fermi level and the edges keep the array's repulsion between those states, except among nearly level ones, whose mean is taken. The optical mass is ne²/ε₀ωp², with ωp unscreened, so a measured plasma edge lies lower by about √ε∞. It has no enhancement by phonons. None of these functionals has the carriers' dynamical screening, which narrows a real doped crystal's gap, and only the hybrid has part of their exchange. The array folds host states near the valence edge onto each other, and the dopant's self-consistent potential mixes them. The scattering potential is the root-mean-square matrix element between those that first become nearly level, about 0.12 eV from the edge and 0.39 Å⁻¹ apart, times the cell's volume. Where a second band is nearly level at the same wavevector, the mean includes the element with it too, which may be zero by symmetry. In the Born approximation the rate of scattering between them goes as its square. It isn't a mobility, and says nothing of scattering between other states. It's left out where the dopant mixes them strongly with further levels.", "known_error": "The masses missed our check against measured plasma energies: for 10 pairs of host and dopant, HSE06's median error was 32%, and the meta-GGAs' 19 to 34%. In HSE06, Mo in In₂O₃ got no mass, and counts as a miss. P in Ge was within 1%, Sn in In₂O₃ about 10% too light, C in GaAs 45% too heavy, and Nb in SrTiO₃ 65% too light. Two labs' masses for Al in ZnO themselves differ by a factor of 1.8. The rise of the absorption edge, or of the Fermi level over the valence edge, missed our check: for 10 donors in oxides and GaN, HSE06's was always above the measured one, by a median of 0.24 eV, or 82%, and the meta-GGAs' by 0.23 to 0.29 eV. It had the right order in 39 of the 41 pairs of one lab's samples that differ by over 0.05 eV. The gap's narrowing by carriers missed our check: for Si in β-Ga₂O₃ and Zn in GaAs, HSE06 gave only about 12% of that inferred from measurements, and the meta-GGAs about 5%. In our tests on F in ZnO and Al in Si, a cutoff of 620 eV with finer grids moved the meta-GGAs' change of gap, Fermi level and mass by at most 1%. For Al in 54 atoms of Si, a finer k-mesh moved HSE06's by 3%, 1% and under 1%. The array's shape matters. For 147 dopants in two shapes of cell, scaled to one concentration, r²SCAN's change of gap differed by a median of 0.012 eV (28% of it), and for one in ten by over 0.04 eV, or more than its own size. Between two shapes of cell, for 120 donors and acceptors in r²SCAN, the dopant's effect on the Fermi level differed by a median of 0.006 eV (2% of its depth), and for one in ten by over 0.04 eV (9%). Its effect on the mass differed by under 4% of the mass for nine in ten.", "r²SCAN, a meta-GGA": {"k_mesh": "3×3×3, through Γ", "spin": "It was run without spin.", "outcome": "Each dopant gives 1 free hole to the host's valence band, or 2.3×10²⁰ cm⁻³.", "undoped_gap_eV": 0.779, "gap_change_eV": -0.009, "conduction_edge": {"shift_eV": 0.021, "weight_kept_percent": 100, "on_the_dopant_percent": 0.1}, "valence_edge": {"shift_eV": 0.03, "weight_kept_percent": 99, "on_the_dopant_percent": 0.9}, "free_holes": {"with_the_dopant": {"fermi_level_below_the_valence_edge_eV": 0.117, "fermi_level_below_the_conduction_edge_eV": 0.887, "optical_mass_in_electron_masses": 0.325, "unscreened_plasma_energy_eV": 0.987}, "undoped_in_a_uniform_background": {"gap_change_eV": 0.005, "fermi_level_below_the_valence_edge_eV": 0.118, "optical_mass_in_electron_masses": 0.323, "unscreened_plasma_energy_eV": 0.99}, "undoped_with_rigid_bands": {"fermi_level_below_the_valence_edge_eV": 0.118, "optical_mass_in_electron_masses": 0.323, "unscreened_plasma_energy_eV": 0.99, "states_at_the_fermi_level_per_eV_cm3": 3e+21}, "rigid_bands'_change_with_spin_orbit_coupling": {"fermi_level's_depth_eV": 0.015, "optical_mass_percent": 5}}, "band_at_the_fermi_surface": {"slope_over_the_undoped_band's": 0.99, "at_each_pair_of_k_points": [0.99, 1.0, 0.99, 0.99], "with_only_the_seven_nearest_put_down_to_the_array": 0.99, "with_the_array's_own_slowing": 0.99, "weight_kept_percent": 99, "on_the_dopant_percent": 0.9, "mostly_in_its_shell": "p", "on_the_replaced_atom_when_undoped_percent": 0.5}, "scattering_potential_for_holes_eV_ang3": 43.0}, "TASK, a meta-GGA made for band gaps": {"k_mesh": "3×3×3, through Γ", "spin": "It was run without spin.", "outcome": "Each dopant gives 1 free hole to the host's valence band, or 2.3×10²⁰ cm⁻³.", "undoped_gap_eV": 1.024, "gap_change_eV": -0.011, "conduction_edge": {"shift_eV": 0.023, "weight_kept_percent": 100, "on_the_dopant_percent": 0.1}, "valence_edge": {"shift_eV": 0.034, "weight_kept_percent": 99, "on_the_dopant_percent": 0.9}, "free_holes": {"with_the_dopant": {"fermi_level_below_the_valence_edge_eV": 0.132, "fermi_level_below_the_conduction_edge_eV": 1.145, "optical_mass_in_electron_masses": 0.297, "unscreened_plasma_energy_eV": 1.03}, "undoped_in_a_uniform_background": {"gap_change_eV": 0.005, "fermi_level_below_the_valence_edge_eV": 0.133, "optical_mass_in_electron_masses": 0.296, "unscreened_plasma_energy_eV": 1.03}, "undoped_with_rigid_bands": {"fermi_level_below_the_valence_edge_eV": 0.133, "optical_mass_in_electron_masses": 0.296, "unscreened_plasma_energy_eV": 1.03, "states_at_the_fermi_level_per_eV_cm3": 2.7e+21}}, "band_at_the_fermi_surface": {"slope_over_the_undoped_band's": 0.99, "at_each_pair_of_k_points": [0.99, 0.99, 0.99, 1.0], "with_only_the_seven_nearest_put_down_to_the_array": 0.99, "with_the_array's_own_slowing": 0.99, "weight_kept_percent": 99, "on_the_dopant_percent": 0.9, "mostly_in_its_shell": "p", "on_the_replaced_atom_when_undoped_percent": 0.5}, "scattering_potential_for_holes_eV_ang3": 49.0}, "LAK, a meta-GGA made for gaps and bonding": {"k_mesh": "3×3×3, through Γ", "spin": "It was run without spin.", "outcome": "Each dopant gives 1 free hole to the host's valence band, or 2.3×10²⁰ cm⁻³.", "undoped_gap_eV": 1.137, "gap_change_eV": -0.01, "conduction_edge": {"shift_eV": 0.022, "weight_kept_percent": 100, "on_the_dopant_percent": 0.1}, "valence_edge": {"shift_eV": 0.032, "weight_kept_percent": 99, "on_the_dopant_percent": 0.9}, "free_holes": {"with_the_dopant": {"fermi_level_below_the_valence_edge_eV": 0.115, "fermi_level_below_the_conduction_edge_eV": 1.242, "optical_mass_in_electron_masses": 0.342, "unscreened_plasma_energy_eV": 0.963}, "undoped_in_a_uniform_background": {"gap_change_eV": 0.005, "fermi_level_below_the_valence_edge_eV": 0.117, "optical_mass_in_electron_masses": 0.339, "unscreened_plasma_energy_eV": 0.966}, "undoped_with_rigid_bands": {"fermi_level_below_the_valence_edge_eV": 0.117, "optical_mass_in_electron_masses": 0.339, "unscreened_plasma_energy_eV": 0.966, "states_at_the_fermi_level_per_eV_cm3": 3e+21}}, "band_at_the_fermi_surface": {"slope_over_the_undoped_band's": 0.99, "at_each_pair_of_k_points": [0.99, 0.99, 0.99, 0.99], "with_only_the_seven_nearest_put_down_to_the_array": 0.99, "with_the_array's_own_slowing": 0.99, "weight_kept_percent": 99, "on_the_dopant_percent": 1.0, "mostly_in_its_shell": "p", "on_the_replaced_atom_when_undoped_percent": 0.5}, "scattering_potential_for_holes_eV_ang3": 47.0}, "no_result": {"HSE06": "It wasn't run in this cell."}, "agreement": "The methods agree on the number of free carriers. At the undoped lattice the gap changes by no more than 0.01 eV in r²SCAN, and narrows in TASK and LAK. Against the rigid bands', the optical mass changes by no more than 8% in r²SCAN, TASK and LAK."}, "run_times": ["PBEsol relaxation of a doped cell in VASP, 6 runs (64 atoms): 205 to 463 s each on 8 vCPUs (AMD EPYC, Intel Xeon).", "r²SCAN relaxation of a doped cell in VASP (64 atoms): 460 s on 16 vCPUs (Intel Xeon).", "r²SCAN relaxation of a doped cell in VASP, 2 runs (64 to 216 atoms): 1,049 to 2,475 s each on 32 vCPUs (AMD EPYC, Intel Xeon).", "r²SCAN bands of the doped cell in VASP (216 atoms): 5,122 s on 32 vCPUs (AMD EPYC).", "r²SCAN bands of the undoped cell in VASP (216 atoms): 1,856 s on 32 vCPUs (AMD EPYC).", "r²SCAN bands of the undoped cell with carriers in a uniform background in VASP (216 atoms): 2,187 s on 32 vCPUs (AMD EPYC).", "TASK bands of the doped cell in VASP (216 atoms): 3,671 s on 32 vCPUs (Intel Xeon).", "TASK bands of the undoped cell in VASP (216 atoms): 2,590 s on 32 vCPUs (Intel Xeon).", "TASK bands of the undoped cell with carriers in a uniform background in VASP (216 atoms): 3,248 s on 32 vCPUs (AMD EPYC).", "LAK bands of the doped cell in VASP (216 atoms): 1,861 s on 32 vCPUs (AMD EPYC).", "LAK bands of the undoped cell in VASP (216 atoms): 1,967 s on 32 vCPUs (AMD EPYC).", "LAK bands of the undoped cell with carriers in a uniform background in VASP (216 atoms): 4,100 s on 32 vCPUs (AMD EPYC).", "r²SCAN stress of the doped cell in VASP (216 atoms): 2,527 s on 32 vCPUs (AMD EPYC).", "r²SCAN stress of the undoped cell in VASP (216 atoms): 1,795 s on 32 vCPUs (AMD EPYC)."]}